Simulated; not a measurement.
{"material": "amorphous Si₅₉Li₃₀B₁₁ oxide", "nominal_atomic_percent": {"B": 4.41, "Li": 12.02, "O": 59.92, "Si": 23.65}, "how_its_cells_were_made": "The learned potential PET-MAD-S 1.6 cooled 6 melts of about 98 atoms (starting temperature 4000 to 4400 K) at 110 to 120 K/ps, with its pressure corrected to DFT's, to 45% of their starting temperature, and then to 300 K in a few ps. VASP, in r²SCAN+rVV10 without spin, then relaxed each glass's atoms and volume at 0 K. Springs kept the hot anions from pairing. So fast a quench leaves more disorder than a real glass has, and the composition may really crystallise or unmix.", "cell": "Number 4 of 6. One cell's values scatter about the glass's.", "atoms_in_the_cell": {"B": 4, "Li": 12, "O": 58, "Si": 23}, "structure": {"method": "A learned potential's quench, last relaxed in r²SCAN+rVV10 by our DFT code.", "cubic_cell_side_angstrom": 10.664, "positions_angstrom": {"B": [[0.39, 1.06, 8.53], [5.98, 8.38, 7.43], [6.6, 9.06, 3.24], [4.06, 1.43, 10.57]], "Li": [[3.42, 10.29, 7.15], [4.93, 9.81, 5.11], [8.72, 7.93, 3.87], [0.72, 4.15, 1.15], [3.38, 4.21, 9.93], [9.56, 8.61, 6.71], [2.43, 10.28, 3.63], [2.35, 9.35, 0.04], [2.64, 5.42, 1.83], [7.97, 8.66, 9.5], [4.94, 4.02, 1.68], [5.77, 0.65, 7.28]], "O": [[0.94, 5.19, 2.66], [9.31, 8.64, 0.44], [8.43, 5.42, 6.6], [4.29, 7.03, 2.26], [2.77, 9.32, 2.11], [9.65, 2.78, 0.16], [9.17, 9.32, 5.1], [7.14, 2.07, 0.63], [9.98, 6.07, 4.69], [9.91, 1.21, 7.81], [2.68, 5.28, 5.79], [6.58, 7.57, 3.61], [1.58, 1.28, 7.94], [6.74, 5.16, 8.55], [8.6, 3.3, 2.45], [9.63, 0.4, 1.4], [10.18, 6.18, 0.0], [1.12, 2.08, 1.32], [3.94, 7.02, 8.84], [7.75, 0.58, 6.37], [2.59, 7.83, 6.61], [9.31, 3.49, 4.95], [3.19, 2.17, 9.82], [8.62, 1.1, 4.0], [5.17, 0.84, 10.04], [6.17, 8.42, 8.85], [2.55, 9.31, 8.76], [2.54, 3.72, 7.93], [0.34, 0.69, 9.87], [3.73, 1.23, 1.21], [4.27, 7.12, 4.82], [6.68, 9.93, 4.4], [5.34, 9.38, 6.86], [2.45, 1.57, 3.43], [5.9, 4.72, 6.11], [1.33, 6.84, 8.62], [5.43, 5.06, 3.56], [8.79, 9.5, 8.13], [1.97, 2.7, 5.64], [6.0, 6.59, 10.6], [3.39, 0.26, 5.25], [5.16, 4.11, 10.49], [7.38, 10.2, 0.16], [7.9, 9.23, 2.53], [4.38, 8.64, 0.2], [6.83, 2.99, 4.32], [1.64, 7.2, 4.27], [7.71, 4.62, 0.31], [1.96, 5.13, 10.64], [5.42, 9.4, 2.52], [3.2, 3.68, 1.95], [7.4, 1.1, 8.78], [10.23, 7.44, 2.57], [6.5, 7.22, 6.82], [1.24, 7.74, 0.43], [0.31, 4.55, 6.64], [4.15, 1.53, 7.41], [4.37, 2.88, 4.78]], "Si": [[6.87, 5.65, 7.03], [8.52, 0.35, 7.8], [10.35, 7.52, 0.95], [1.1, 6.34, 10.13], [2.6, 7.83, 8.24], [9.66, 4.85, 5.73], [3.13, 1.8, 4.91], [10.53, 1.45, 0.54], [6.36, 5.06, 10.13], [8.36, 2.69, 3.94], [4.16, 8.66, 1.83], [2.95, 2.13, 8.2], [1.85, 4.07, 6.48], [2.78, 6.84, 5.37], [5.22, 6.7, 3.57], [8.55, 9.85, 1.23], [0.44, 6.38, 3.53], [2.65, 2.22, 1.97], [8.25, 3.23, 0.88], [8.12, 10.5, 4.94], [5.59, 3.91, 4.75], [6.75, 0.91, 10.24], [5.09, 7.67, 9.8]]}}, "density": {"method": "The volume that VASP's r²SCAN+rVV10 gave after the learned potential's quench.", "known_error": "It was 4% from the measured density (root mean square) in 45 oxide glasses and dense films.", "g_per_cm3": 2.33}, "thermal_conductivity": {"method": "Calculated by the harmonic theory of Allen and Feldman, in r²SCAN+rVV10 without spin, by our plane-wave PAW DFT code. That relaxed the cell's atoms again at its volume, to 0.003 eV/Å, and found its force constants by perturbation theory, at 500 eV and Γ. They were interpolated to 4×4×4 wavevectors, with the long-ranged forces of the Born charges. A mode's diffusivity sums its couplings to the others by the heat flux, and we gave that sum's delta function a Gaussian's standard deviation of 1.5 meV, which is four spacings of the lower half of the modes. The modes have Bose–Einstein statistics, and the structure is frozen at every temperature. Anharmonicity, the long free paths of sound waves, any electrons' heat and a film's interfaces are left out.", "known_error": "It usually reads low, and it failed its check on films. For about 55 bulk oxide glasses at room temperature, it gave a median 0.8 of the measured value, and 0.65 to 1.1 for eight in ten. About a quarter of those were measured as diffusivities, which we multiplied by our own heat capacities. For 19 oxide and nitride films the median was 0.8 too, but that range was 0.5 to 1.6, and it predicted the changes between one laboratory's films no better than assuming none. In–Zn and In–Ga–Zn oxides read 0.45 to 0.75, and no oxide of Hf or Zr could be checked. Other temperatures are nearly unchecked, and the cold values can be much lower still, as Si₃N₄'s was at 100 K.", "at_300_k_w_per_m_k": 1.01, "along_x_y_and_z_at_300_k_w_per_m_k": [1.03, 0.81, 1.18], "by_temperature_w_per_m_k": {"100 K": 0.495, "150 K": 0.694, "200 K": 0.833, "250 K": 0.932, "300 K": 1.01, "400 K": 1.1, "500 K": 1.16, "600 K": 1.2}}, "dielectric_response": {"method": "Perturbation theory in r²SCAN+rVV10 by our DFT code, on a shifted 2×2×2 mesh, with the ions' part from the harmonic modes at Γ. One soft mode can dominate that part in a cell.", "known_error": "These weren't themselves checked against measurements. In 356 oxide cells both constants were a median 2% above those of a method in VASP, whose static constant erred by about 25% against measured oxides. That one was 1.6 to 1.8 times too high for five of nine films with much La or Zr, and only 0.4 to 0.6 of the four highest measured constants, those of Nb₂O₅, SrTa₂O₆, LaLuO₃ and a bismuth borate.", "electronic_dielectric_constant": 2.32, "static_dielectric_constant": 5.51, "mean_born_charges_e": {"B": 2.3, "Li": 1.05, "O": -1.63, "Si": 3.16}}, "run_times": ["r²SCAN+rVV10 relaxation, perturbation theory with a field and Allen–Feldman sums in our DFT code (97 atoms): 345 s on 16 vCPUs (AMD EPYC)."]}